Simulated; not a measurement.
{"formula": "CaGaBi2", "space_group": "P4/nmm", "property": "electric field gradients and quadrupole couplings", "method": {"name": "r²SCAN+rVV10", "program": "dft", "known_error": "In our tests on 74 crystals, 83 quadrupole couplings of various elements lay typically 10% from the measured ones, and within 25% four times in five, though small ones can be far off."}, "notes": ["The gradients are for atoms at rest. Vzz is the tensor's principal value of largest size. A coupling is the size of eQVzz/h, for the isotope's tabulated quadrupole moment Q (Stone, IAEA, INDC(NDS)-0833, 2021, and for Bi arXiv:2503.19488). A site's number counts its element's sites in the structure's order. The gradients are calculated with harder PAW data than usual, which can change the gradients at elements other than Bi by about a tenth.", "Spin–orbit coupling is left out, which can move the gradients at and beside Bi. In our tests it moved some heavy elements' by next to nothing, and Bi's in Bi₂Se₃ by over half."], "caution": "Some of these results are doubtful; see the notes after them.", "structure": {"origin_choice": 2, "cell": {"a": 4.753, "c": 9.834}, "sites": [["Ca", "2c", 0.25, 0.25, 0.2555], ["Ga", "2a", 0.75, 0.25, 0], ["Bi", "2b", 0.75, 0.25, 0.5], ["Bi", "2c", 0.25, 0.25, 0.8239]], "relaxed_in": "r²SCAN+rVV10", "starting_structure": "a calculated one from the Alexandria database"}, "values": {"sites": {"Ca": {"Vzz_1e21_V_per_m2": -0.5, "asymmetry": 0.0, "isotope": "43Ca", "quadrupole_coupling_size_MHz": 0.49, "highest_NQR_line_MHz": 0.105}, "Ga": {"Vzz_1e21_V_per_m2": -3.39, "asymmetry": 0.0, "isotope": "69Ga", "quadrupole_coupling_size_MHz": 14.0, "highest_NQR_line_MHz": 7.01}, "Bi1": {"Vzz_1e21_V_per_m2": -76.7, "asymmetry": 0.0, "Vzz_axis": "along c", "isotope": "209Bi", "quadrupole_coupling_size_MHz": 783, "highest_NQR_line_MHz": 131}, "Bi2": {"Vzz_1e21_V_per_m2": 14.9, "asymmetry": 0.0, "Vzz_axis": "along c", "isotope": "209Bi", "quadrupole_coupling_size_MHz": 152, "highest_NQR_line_MHz": 25.4}}}, "ground_state": {"method": "r²SCAN+rVV10", "program": "dft", "energy_above_hull_meV_per_atom": 106, "magnetic_order": "none"}, "notes_on_the_results": {"notes": ["By Löwdin's projections, Bi1's p orbital along the axis of Vzz holds 1.40 electrons, and the two across it 1.03 each on average; Bi2's p orbital along the axis of Vzz holds 1.04 electrons, and the two across it 1.09 each on average. These counts move charge from anions to cations, so they compare only between sites with like neighbours, and to about 0.03 electron. In our tests such counts followed large changes of a gradient, but not always those of about 10%.", "At Ca and Ga, a coarser mesh of k-points may change the gradient by up to a quarter, or by 0.04 × 10²¹ V/m² where it is small."]}, "run_times": {"this_property": ["r²SCAN+rVV10 single point with electric field gradients, 2 runs (8 atoms, 800 eV cutoff): 46 s (968 k-points) and 60 s (1,728 k-points) on 16 vCPUs (Intel Xeon).", "r²SCAN+rVV10 single point (8 atoms, 384 k-points): 62 s on 4 vCPUs (Intel Xeon).", "Together these used 32 vCPU-minutes."]}}